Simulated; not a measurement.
{"formula": "Cd2TeSe", "space_group": "P-4m2", "property": "point defect", "of": {"defect": "In on Cd's site"}, "method": {"name": "HSE06 supercell at one k-point, with the atoms held where r²SCAN+rVV10 left them after a search in PBEsol, and corrected for its size", "program": "VASP 6.6.1, with our DFT code for the band gap and the permittivities, and pydefect 0.10.1 for the correction", "known_error": "Twenty donors' levels were 0.13 eV from measured ones on average, but the eight deeper than 0.1 eV were 0.3 off and the worst 1.2."}, "notes": ["Charges from +1 to −1 were calculated, in a supercell of 48 atoms whose images lie 11.8 Å apart. There, at one mean-value k-point, away from Γ, VASP relaxed eleven defect structures with PBEsol, and then, with r²SCAN+rVV10, the best at each charge that the defect held. A relaxation stops, often at its first step in the second functional, once it is predicted to gain under 4 meV more in the first or 8 meV in the second, and that gain is counted. One that runs out of steps may have up to 50 meV left. The size correction (after Kumagai and Oba) uses a static permittivity of 10.3 to 10.4 by axis.", "Only the nearest neighbours are listed, so longer bonds may be left out.", "A shallow level's depth isn't the hybrid's own, since the model takes its mass and permittivity from the study in r²SCAN.", "The remaining notes are on the crystal's structure and ground state.", "Without spin–orbit coupling, a narrow gap in r²SCAN+rVV10 of a compound of Sb, Te, Hg or Tl can be too wide as well as too narrow.", "With spin–orbit coupling a gap in r²SCAN+rVV10 is usually too narrow, so it needn't be nearer the real one than the gap without."], "values": {"host_band_gap_eV": 1.35, "stable_charges": [1, 0], "transition_levels": [{"charges": "+1/0", "above_valence_band_eV": 1.34, "below_conduction_band_eV": 0.01, "kind": "shallow donor"}]}, "structure": {"cell": {"a": 4.47, "c": 6.284}, "sites": [["Cd", "2g", 0, 0.5, 0.2679], ["Te", "1a", 0, 0, 0], ["Se", "1c", 0.5, 0.5, 0.5]], "relaxed_in": "r²SCAN+rVV10", "starting_structure": "a calculated one from the Materials Project"}, "ground_state": {"method": "r²SCAN+rVV10", "program": "our DFT code", "energy_above_hull_meV_per_atom": 15, "magnetic_order": "none"}, "notes_on_the_results": {"notes": ["VASP then ran HSE06 on two of the defect's structures and on the perfect cell, with the atoms held. Those are the states that were stable in r²SCAN or might become so, and the hybrid hasn't tested any other charge. The valence-band top is the perfect cell's highest level, moved by r²SCAN's step from its k-point to the true top, and the gap of 1.4 eV is HSE06's by our DFT code. These values leave out spin–orbit coupling, which narrows the ground state's gap by 0.22 eV.", "As the Fermi level rises through the gap, the defect's charge goes from +1 to 0. (+1/0) is shallow: no deeper state of its electron was found, and a hydrogen-like model with a calculated band mass of 0.11 free-electron masses binds it by roughly 0.014 eV. No negative state was found to be stable in the gap.", "Counting from the valence-band top, the study from r²SCAN+rVV10's energies, in the same gap, has (+1/0) shallow, about 0.014 eV from the conduction-band bottom by a hydrogen-like model.", "At a charge of +1, it has 2 Se at 2.63 Å and 2 Te at 2.77 Å, where Cd had 2 Se at 2.67 Å and 2 Te at 2.80 Å."]}, "run_times": {"this_property": ["Our DFT code, r²SCAN single point, 2 runs (4 atoms): 7 s (72 k-points) and 9 s (294 k-points) on 4 vCPUs (AMD EPYC).", "Our DFT code, r²SCAN single point with band energies, 3 runs (4 atoms, 245 k-points): from 7 s (bands at 3 k-points) to 16 s (bands at 100 k-points) on 4 vCPUs (AMD EPYC), summing to 33 s.", "Our DFT code, HSE06 single point (4 atoms, 108 k-points): 19 s on 16 vCPUs (AMD EPYC).", "Our DFT code, r²SCAN DFPT Γ-point phonons, permittivity and Born charges with their ground state (4 atoms, 245 k-points, 1,296-point k-mesh for the density and further k-points of its own for the field's response): 25 s on 16 vCPUs (AMD EPYC).", "pydefect, finite-size charge corrections, 17 runs: 2 to 3 s each on 4 vCPUs (AMD EPYC), summing to 39 s.", "Its runs, timed or not, include those on the perfect crystal, and the semilocal search for the defect's structures."]}}